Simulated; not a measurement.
{"formula": "FeNi2B", "space_group": "Pnma", "property": "relaxed structure and formation energy", "method": {"name": "r²SCAN", "program": "dft", "known_error": "On magnetic metals in our tests, it missed measured formation enthalpies by 0.08 eV per atom and volumes by 2% on average. Its competing phases and elements may have used any of our builds. Put on one zero, their energies agreed within 0.13 meV per atom in nine of ten, but about one magnetic run in fifty ended in another state."}, "notes": ["A learned potential took the relaxation's first steps, and DFT finished it. No distortion of lower symmetry was looked for, except any that an order of spins or orbitals brings, so the crystal may be unstable against one.", "The hull is built from a list of measured and predicted phases of these elements, in the same method. Most of those were relaxed by a learned potential and then loosely by DFT, which in a few left the potential's cell as it was.", "In our tests the cohesive energies of 22 transition metals missed by 0.4 eV per atom on average, and a compound carries its elements' errors in proportion.", "The states at the Fermi level are averaged over about 0.1 eV.", "Our list of phases has no other structure of this formula, so none was compared.", "r²SCAN puts the magnetic metals Cr, Fe and Co too low in energy beside many of their compounds, so one that has been made can seem unstable, most of all where that element is among its competing phases. In our tests, the formation energies of CoSb, Co₂P, Zr₂Co, HfCo₂, FeGe, FeSi and Cr₃Si lay about 0.1 to 0.2 eV per atom above measured ones, but those of Pt's alloys with Cr or Fe (CrPt₃, FePt, FePt₃ and Fe₃Pt) lay about as far below.", "r²SCAN can give a metal moments that are too large, or that the real one lacks, and can choose the wrong order."], "structure": {"cell": {"a": 5.252, "b": 6.623, "c": 4.382}, "sites": [["Fe", "4c", 0.0291, 0.25, 0.1355], ["Ni", "8d", 0.1793, 0.0636, 0.6462], ["B", "4c", 0.3838, 0.25, 0.9155]], "relaxed_in": "r²SCAN", "before_relaxation": {"source": "a calculated one, made by putting other elements into a structure from the Materials Project or the Crystallography Open Database and relaxing it with the learned potential PET-OMat", "space_group": "Pnma", "cell": {"a": 5.316, "b": 6.604, "c": 4.382}, "sites": [["Fe", "4c", 0.0292, 0.25, 0.1352], ["Ni", "8d", 0.1808, 0.0633, 0.6448], ["B", "4c", 0.3804, 0.25, 0.924]]}}, "values": {"formation_energy_eV_per_atom": -0.204, "energy_above_hull_meV_per_atom": 37, "cohesive_energy_eV_per_atom": 5.24, "band_gap_eV": 0.0, "states_at_fermi_level_per_eV_per_atom": 0.53, "unenhanced_sommerfeld_coefficient_mJ_per_K2_per_mol_of_atoms": 1.25, "density_g_per_cm3": 8.02, "volume_Å3_per_atom": 9.53, "magnetic_order": "ferromagnetic", "kind_of_order_is_decided_in_this_method": true, "net_moment_μB_per_formula_unit": 3.29, "dimensions_of_bonding": 3, "is_polar": false, "nearest_neighbours_Å": {"Ni–B": 2.0, "Fe–B": 2.1}, "neighbours": {"Fe": "3 B (1 at 2.10, 1 at 2.11 and 1 at 2.53 Å, the nearest two 139° apart), 10 Ni at 2.53 to 2.67 Å and 2 Fe at 2.81 Å", "Ni": "3 B (1 at 2.00, 1 at 2.02 and 1 at 2.33 Å, the nearest two 97° apart), 6 Ni (4 at 2.43 to 2.47 and 2 at 2.78 Å) and 5 Fe at 2.53 to 2.67 Å", "B": "6 Ni (2 at 2.00, 2 at 2.02 and 2 at 2.33 Å) and 3 Fe (1 at 2.10, 1 at 2.11 and 1 at 2.53 Å)"}, "lowest_mixture_of_other_formulas": [{"formula": "Fe3Ni20B6", "space_group": "Fm-3m", "share_of_atoms": 0.659, "formation_energy_eV_per_atom": -0.235, "structure_is_from": "the Materials Project"}, {"formula": "Fe2B", "space_group": "I4/mcm", "share_of_atoms": 0.273, "formation_energy_eV_per_atom": -0.243, "structure_is_from": "the Materials Project"}, {"formula": "Ni2B", "space_group": "I4/mcm", "share_of_atoms": 0.068, "formation_energy_eV_per_atom": -0.288, "structure_is_from": "the Materials Project"}], "energy_above_that_mixture_meV_per_atom": 37}, "notes_on_the_results": {"notes": ["The formation energy is relative to ferromagnetic bcc Fe, ferromagnetic fcc Ni and α-rhombohedral B."]}, "run_times": {"relaxation_and_ground_state": ["The learned potential PET-OMat, first guess at the structure, which DFT may not use (16 atoms): 8 s on 4 vCPUs (Intel Xeon).", "r²SCAN single point, 2 runs (16 atoms, spin-polarised): 39 s (72 k-points) and 76 s (560 k-points) on 4 vCPUs.", "r²SCAN relaxation (16 atoms, 240 k-points, spin-polarised, 6 steps): 49 s on 4 vCPUs (AMD EPYC 9R45).", "r²SCAN single point, 5 runs (16 atoms, 200 k-points, light settings): from 23 s to 61 s (spin-polarised) on 4 vCPUs (Intel Xeon), summing to 3.8 min.", "r²SCAN single point, 15 runs (spin-polarised): from 8 s (16 atoms, 240 k-points, light settings) to 69 s (32 atoms, 280 k-points) on 16 vCPUs, summing to 5.7 min.", "r²SCAN relaxation, 3 runs (spin-polarised): from 35 s (16 atoms, 240 k-points, 2 steps) to 39 s (32 atoms, 120 k-points, 5 steps) on 16 vCPUs, summing to 1.9 min.", "r²SCAN single point with band energies (16 atoms, 560 k-points, bands at 256 k-points, spin-polarised): 1.9 min on 4 vCPUs (Intel Xeon 6975P-C).", "Together these used 2.6 vCPU-hours."]}}